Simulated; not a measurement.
{"material": "ZnO with Mg on 25% of the cation sites, with the dopants confined to every second basal plane, stress-free", "series": ["ZnO with 12 Mg on cation sites, in a cell of 48 formula units, stress-free: the dopants' arrangement changes", "ZnO with n Mg on cation sites, in a cell of 48 formula units, with the dopants confined to every second basal plane, stress-free: the number n changes"], "method": "Plane-wave PAW DFT in our DFT code, with static nuclei, in a neutral periodic cell of 48 formula units, Zn36Mg12O48. Structures were searched with the learned potential PET-MAD, which also proposed the steps, and relaxed on r²SCAN+rVV10's forces at the k-point (¼, ¼, ¼). Values in r²SCAN, PBEsol and LDA are each relaxed again in that functional, on its own lattice, and HSE06's are single points on the r²SCAN+rVV10 structures. Energies, gaps and charges are taken on four k-points that include Γ, after a search for lower electronic states, which also tries spin in the main method, and in the others if the gap is narrow. A gap is between the last filled and the first empty level there, a defect's included. The smooth cutoff is centred at 570 eV, or 510 eV in HSE06. The cell's size and c/a are free, and it keeps its hexagonal or cubic shape. Coordinations are Hoppe's effective ones, with their weighted bond lengths. The layered structure is the wurtzite's own cell, relaxed with each column's mean buckling held at zero, so it needn't be a minimum. Rock salt and zinc blende have a quasi-random arrangement of their own. Two cells' levels are lined up by the mean electrostatic potential at their O atoms. There is no vibrational, surface or interface energy.", "known_errors": ["The checks against measurements give mean differences, for r²SCAN+rVV10 unless another method is named. Our marks were set beforehand. A value's is in brackets, and changes between compositions or stresses have to be within 50% of their size, with 80% going the right way.", "The lattice constant a, against AlScN and GaScN films: 0.8% off on 13 values (mark 1%); the changes are 31% off; 9 of 9 go the right way. This met our marks.", "The ratio c/a, against AlScN, AlBN, GaScN and ZnMgO films: 0.9% off on 20 values (mark 1.5%); the changes are 33% off; 12 of 12 go the right way. This met our marks.", "The HSE06 gap, against AlScN, AlBN, AlYN and ZnMgO films: 12% off on 13 values (mark 10%); the changes are 39% off; 7 of 8 go the right way. This missed our marks.", "The dopant's share past which rock salt is lower than wurtzite, against where it first appears in films: 33% off on 4 values (mark 25%). This missed our marks. It's 49% against 35 to 40% in AlScN, 37% against 58% in ZnMgO, and 19% against 30% in AlCrN.", "Other dopants weren't checked, nor the effects of vacancies or strain.", "VASP's r²SCAN+rVV10 differs by 1% on 7 energies (of 339 meV per formula unit on average).", "In undoped crystals, on 33 energies (of 350 meV per formula unit on average), the differences from the RPA are 3% for r²SCAN+rVV10, 5% for r²SCAN, 9% for PBEsol, 6% for LDA and 4% for HSE06.", "A doped cell's stress-free phases are searched twice, the second time harder. So a lower form may remain.", "Another quasi-random arrangement of the dopants changed 36 energies between phases by 5% on average, and 27 meV per formula unit at most."], "energy_over_the_wurtzite_phase_meV_per_formula_unit": {"layered hexagonal (held flat)": {"r²SCAN+rVV10": 58.7, "r²SCAN": 70.3, "PBEsol": 71.6, "LDA": 67.9, "HSE06": 84.5, "methods_agree_on_the_sign": "yes"}, "rock salt": {"r²SCAN+rVV10": 49.4, "r²SCAN": 100.0, "PBEsol": 110.2, "LDA": 91.6, "HSE06": 153.1, "methods_agree_on_the_sign": "yes"}, "zinc blende": {"r²SCAN+rVV10": 24.1, "r²SCAN": 24.6, "PBEsol": 20.2, "LDA": 19.2, "HSE06": 29.4, "methods_agree_on_the_sign": "yes"}}, "lowest_of_these": {"r²SCAN+rVV10": "wurtzite", "r²SCAN": "wurtzite", "PBEsol": "wurtzite", "LDA": "wurtzite", "HSE06": "wurtzite"}, "changes": {"from": "ZnO with Mg on 25% of the cation sites, stress-free", "the wurtzite phase's own energy, in meV per formula unit": {"r²SCAN+rVV10": 0.7, "r²SCAN": 0.8, "PBEsol": 1.0, "LDA": 1.1, "HSE06": 0.8, "methods_agree_on_the_sign": "too close to tell"}, "the layered hexagonal (held flat) phase's energy over the wurtzite phase's, in meV per formula unit": {"r²SCAN+rVV10": -1.0, "r²SCAN": -0.9, "PBEsol": -1.5, "LDA": -1.9, "HSE06": -0.3, "methods_agree_on_the_sign": "too close to tell"}, "the rock salt phase's energy over the wurtzite phase's, in meV per formula unit": {"r²SCAN+rVV10": -0.7, "r²SCAN": -0.8, "PBEsol": -1.0, "LDA": -1.1, "HSE06": -0.8, "methods_agree_on_the_sign": "too close to tell"}, "the zinc blende phase's energy over the wurtzite phase's, in meV per formula unit": {"r²SCAN+rVV10": -0.7, "r²SCAN": -0.7, "PBEsol": -1.0, "LDA": -1.1, "HSE06": -0.8, "methods_agree_on_the_sign": "too close to tell"}, "the wurtzite phase's gap, in eV": {"r²SCAN+rVV10": -0.07, "r²SCAN": -0.07, "PBEsol": -0.06, "LDA": -0.06, "HSE06": -0.07, "methods_agree_on_the_sign": "yes"}, "the wurtzite phase's last filled and first empty levels, in eV": {"HSE06": [0.04, -0.02]}}, "phases": {"wurtzite": {"search": "PET-MAD relaxed 51 starts, of which 51 kept this phase, and r²SCAN+rVV10 refined 2.", "r²SCAN+rVV10": {"a_A": 3.237, "c_A": 5.163, "c_over_a": 1.595, "mean_u": 0.3826, "least_and_most_buckling_of_a_column_A": [0.6, 0.61], "volume_per_cation_site_A3": 23.42, "by_element": {"Zn": {"coordination": 4.0, "bond_A": 1.97, "bader_charge_e": 1.28}, "Mg": {"coordination": 4.0, "bond_A": 1.96, "bader_charge_e": 1.74}, "O": {"coordination": 4.0, "bond_A": 1.967, "bader_charge_e": -1.39}}}, "r²SCAN": {"a_A": 3.246, "c_A": 5.178}, "PBEsol": {"a_A": 3.243, "c_A": 5.18}, "LDA": {"a_A": 3.203, "c_A": 5.12}, "gap_eV": {"r²SCAN+rVV10": 1.76, "r²SCAN": 1.8, "PBEsol": 1.23, "LDA": 1.34, "HSE06": 3.08}}, "layered hexagonal (held flat)": {"r²SCAN+rVV10": {"a_A": 3.439, "c_A": 4.345, "c_over_a": 1.263, "mean_u": 0.5, "least_and_most_buckling_of_a_column_A": [0.0, 0.0], "volume_per_cation_site_A3": 22.25, "by_element": {"Zn": {"coordination": 4.7, "bond_A": 2.036, "bader_charge_e": 1.3}, "Mg": {"coordination": 4.7, "bond_A": 2.032, "bader_charge_e": 1.74}, "O": {"coordination": 4.7, "bond_A": 2.035, "bader_charge_e": -1.41}}}, "r²SCAN": {"a_A": 3.446, "c_A": 4.364}, "PBEsol": {"a_A": 3.442, "c_A": 4.374}, "LDA": {"a_A": 3.403, "c_A": 4.313}, "gap_eV": {"r²SCAN+rVV10": 1.63, "r²SCAN": 1.67, "PBEsol": 1.1, "LDA": 1.22, "HSE06": 2.9}, "last_filled_and_first_empty_levels'_shifts_from_the_wurtzite_phase_eV": {"HSE06": [0.26, 0.07]}}, "rock salt": {"search": "PET-MAD relaxed 51 starts, of which 51 kept this phase, and r²SCAN+rVV10 refined 2.", "r²SCAN+rVV10": {"a_A": 4.24, "volume_per_cation_site_A3": 19.06, "by_element": {"Zn": {"coordination": 6.0, "bond_A": 2.126, "bader_charge_e": 1.33}, "Mg": {"coordination": 6.0, "bond_A": 2.103, "bader_charge_e": 1.75}, "O": {"coordination": 6.0, "bond_A": 2.12, "bader_charge_e": -1.43}}}, "r²SCAN": {"a_A": 4.252}, "PBEsol": {"a_A": 4.252}, "LDA": {"a_A": 4.2}, "gap_eV": {"r²SCAN+rVV10": 2.17, "r²SCAN": 2.16, "PBEsol": 1.44, "LDA": 1.68, "HSE06": 3.37}, "last_filled_and_first_empty_levels'_shifts_from_the_wurtzite_phase_eV": {"HSE06": [0.24, 0.52]}}, "zinc blende": {"search": "PET-MAD relaxed 51 starts, of which 51 kept this phase, and r²SCAN+rVV10 refined 2.", "r²SCAN+rVV10": {"a_A": 4.541, "volume_per_cation_site_A3": 23.4, "by_element": {"Zn": {"coordination": 4.0, "bond_A": 1.969, "bader_charge_e": 1.27}, "Mg": {"coordination": 4.0, "bond_A": 1.958, "bader_charge_e": 1.73}, "O": {"coordination": 4.0, "bond_A": 1.966, "bader_charge_e": -1.39}}}, "r²SCAN": {"a_A": 4.554}, "PBEsol": {"a_A": 4.551}, "LDA": {"a_A": 4.495}, "gap_eV": {"r²SCAN+rVV10": 1.71, "r²SCAN": 1.74, "PBEsol": 1.18, "LDA": 1.28, "HSE06": 3.0}, "last_filled_and_first_empty_levels'_shifts_from_the_wurtzite_phase_eV": {"HSE06": [-0.02, -0.1]}}}, "r²SCAN+rVV10_structure_of_the_wurtzite_phase": {"cell_A": [[9.711, 0.0, 0.0], [0.0, 11.214, 0.0], [0.0, 0.0, 10.325]], "fractional_positions": {"Zn": "0.9999 0.9994 0.9989; 0.1674 0.2503 0.9988; 0.0001 0.1664 0.2489; 0.1656 0.4171 0.2504; 0.0004 0.9994 0.4989; 0.1661 0.2509 0.4988; 0.0002 0.1667 0.7495; 0.1676 0.4160 0.7510; 0.9990 0.6660 0.2507; 0.1668 0.9168 0.2515; 0.9990 0.4993 0.5006; 0.0009 0.6664 0.7519; 0.1667 0.9168 0.7512; 0.3342 0.1679 0.2504; 0.5004 0.4161 0.2506; 0.5005 0.2510 0.5004; 0.3328 0.1667 0.7511; 0.5000 0.4178 0.7506; 0.3334 0.6669 0.2528; 0.5007 0.9174 0.2514; 0.3331 0.6669 0.7524; 0.4991 0.9165 0.7529; 0.8323 0.2495 0.9990; 0.6661 0.1661 0.2503; 0.8338 0.4165 0.2494; 0.6660 0.9992 0.5007; 0.8334 0.2490 0.4991; 0.6673 0.1669 0.7502; 0.8323 0.4160 0.7497; 0.6662 0.5003 0.9986; 0.6675 0.6669 0.2503; 0.8327 0.9161 0.2504; 0.6675 0.4996 0.4988; 0.8333 0.7484 0.5006; 0.6660 0.6664 0.7511; 0.8344 0.9169 0.7503", "Mg": "0.9993 0.4983 0.9980; 0.1657 0.7499 0.9995; 0.1658 0.7501 0.4994; 0.3323 0.0012 0.9996; 0.5013 0.2517 0.9980; 0.3334 0.0021 0.4996; 0.3337 0.5005 0.9996; 0.4995 0.7500 0.9995; 0.3332 0.5003 0.4994; 0.5007 0.7503 0.4996; 0.6679 0.0002 0.9981; 0.8346 0.7490 0.9979", "O": "0.9998 0.9995 0.1910; 0.1667 0.2503 0.1908; 0.0001 0.1662 0.4404; 0.1667 0.4177 0.4415; 0.0004 0.0001 0.6906; 0.1668 0.2499 0.6905; 0.0001 0.1667 0.9409; 0.1673 0.4174 0.9420; 0.9997 0.4999 0.1886; 0.1664 0.7499 0.1910; 0.0002 0.6662 0.4418; 0.1682 0.9166 0.4426; 0.0000 0.4995 0.6924; 0.1666 0.7501 0.6905; 0.0005 0.6653 0.9429; 0.1674 0.9162 0.9423; 0.3334 0.0006 0.1909; 0.5006 0.2502 0.1887; 0.3336 0.1678 0.4415; 0.4995 0.4173 0.4416; 0.3334 0.0003 0.6906; 0.5001 0.2505 0.6923; 0.3349 0.1672 0.9421; 0.4990 0.4175 0.9415; 0.3334 0.5002 0.1909; 0.5000 0.7502 0.1909; 0.3334 0.6671 0.4439; 0.4987 0.9167 0.4426; 0.3332 0.5005 0.6903; 0.4998 0.7502 0.6908; 0.3327 0.6671 0.9435; 0.4996 0.9172 0.9440; 0.6670 0.9999 0.1891; 0.8331 0.2496 0.1907; 0.6662 0.1660 0.4414; 0.8335 0.4158 0.4406; 0.6664 0.9996 0.6926; 0.8336 0.2497 0.6903; 0.6658 0.1662 0.9413; 0.8328 0.4162 0.9408; 0.6668 0.5000 0.1908; 0.8335 0.7499 0.1888; 0.6662 0.6667 0.4415; 0.8330 0.9158 0.4417; 0.6667 0.5002 0.6904; 0.8337 0.7495 0.6925; 0.6665 0.6678 0.9422; 0.8331 0.9156 0.9416"}}, "run_times": ["one phase's search with PET-MAD, and its r²SCAN+rVV10 relaxations in our DFT code, 4 runs (96 atoms): 147 to 200 s each on 8 vCPUs (AMD EPYC, Intel Xeon).", "one phase's search with PET-MAD, and its r²SCAN+rVV10 relaxations in our DFT code, 2 runs (96 atoms): 108 to 127 s each on 4 vCPUs (AMD EPYC).", "one route's r²SCAN+rVV10 relaxations and elastic bands in our DFT code, with starts and steps from PET-MAD (96 atoms): 635 s on 8 vCPUs (Intel Xeon).", "r²SCAN+rVV10 single points in our DFT code, with a search for lower electronic states and Bader charges (96 atoms): 872 s on 8 vCPUs (Intel Xeon).", "the phases, bands and saddle relaxed again in r²SCAN, in our DFT code, with steps from PET-MAD (96 atoms): 386 s on 8 vCPUs (AMD EPYC).", "r²SCAN single points in our DFT code, with a search for lower electronic states (96 atoms): 150 s on 8 vCPUs (Intel Xeon).", "the phases, bands and saddle relaxed again in PBEsol, in our DFT code, with steps from PET-MAD (96 atoms): 472 s on 8 vCPUs (Intel Xeon).", "PBEsol single points in our DFT code, with a search for lower electronic states (96 atoms): 71 s on 8 vCPUs (AMD EPYC).", "the phases, bands and saddle relaxed again in LDA, in our DFT code, with steps from PET-MAD (96 atoms): 404 s on 8 vCPUs (AMD EPYC).", "LDA single points in our DFT code, with a search for lower electronic states (96 atoms): 72 s on 8 vCPUs (AMD EPYC).", "HSE06 single points in our DFT code, with a search for lower electronic states (96 atoms): 1,305 s on 16 vCPUs (Intel Xeon)."]}